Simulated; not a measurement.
{"formula": "ZnGaAlTe4", "space_group": "I-4", "property": "surface energy and band edges", "of": {"face": "(1 0 3)", "terminations": ["Te, with Zn at 0.53 Å beneath it as cut", "Ga, with Te at 0.28 Å and Al at 0.82 Å beneath it as cut"]}, "method": {"name": "r²SCAN+rVV10 on a slab", "program": "dft"}, "notes": ["The cut breaks 3.1 Ga–Te (2.63 Å), 1.6 Al–Te (2.63 Å) and 1.6 Zn–Te (2.65 Å) bonds per nm², for the two new faces together.", "The slab's two sides differ, so its energy and stress are their means, and any pair of numbers is in the order of the terminations.", "The slab is bare and stoichiometric. A learned potential (PET-OMat) chose its cut.", "The values leave out spin–orbit coupling.", "The remaining notes are on the crystal's structure and ground state.", "The gap in r²SCAN+rVV10 is typically 20 to 30% too narrow, by our tests.", "With spin–orbit coupling a gap in r²SCAN+rVV10 is usually too narrow, so it needn't be nearer the real one than the gap without."], "caution": "Some of these results are doubtful; see the notes after them.", "structure": {"cell": {"a": 5.985, "c": 11.837}, "sites": [["Zn", "2a", 0, 0, 0], ["Ga", "2c", 0, 0.5, 0.25], ["Al", "2b", 0, 0, 0.5], ["Te", "8g", 0.2341, 0.263, 0.6328]], "relaxed_in": "r²SCAN+rVV10", "starting_structure": "a calculated one from the Open Quantum Materials Database", "slab": {"atoms": 42, "thickness_A": 19.8, "surface_cell": {"a": 5.99, "b": 11.16, "gamma": 105.6}}}, "values": {"mean_surface_energy_J_per_m2": null, "ionisation_energy_eV": null, "electron_affinity_eV": null}, "ground_state": {"method": "r²SCAN+rVV10", "program": "dft", "energy_above_hull_meV_per_atom": 1, "magnetic_order": "none"}, "notes_on_the_results": {"notes": ["As cut, the slab has an electric field inside, from a polar cut or from charge that passes between its sides, and it wasn't relaxed. Another termination of this face needn't have one. Such a field tilts a slab's levels, and makes its energy depend on its thickness. So its figures are unreliable, and none is given as a value."], "on_the_method": {"known_error": "None applies, since it gives no value."}}, "run_times": {"this_property": ["The learned potential PET-OMat, first guess at the structure, which DFT may not use (7 atoms): 7 s on 4 vCPUs (AMD EPYC).", "The learned potential PET-OMat, screening and relaxations of candidate slabs, 4 runs (at most 128 atoms): from 59 s (1 face) to 4.0 min (14 faces) on 16 vCPUs (AMD EPYC), summing to 7.2 min.", "r²SCAN+rVV10 single point, 31 runs: from 10 s (56 atoms, 2 k-points, cell with vacuum) to 5.4 min (42 atoms, 50 k-points, cell with vacuum) on 16 vCPUs, summing to 44 min.", "r²SCAN+rVV10 single point, 5 runs: from 16 s (7 atoms, 60 k-points) to 31 s (7 atoms, 80 k-points) on 4 vCPUs (Intel Xeon), summing to 1.8 min.", "r²SCAN+rVV10 relaxation in a fixed cell, 6 runs (cell with vacuum): from 49 s (56 atoms, 6 k-points, 6 steps) to 4.2 min (84 atoms, 6 k-points, 6 steps) on 16 vCPUs, summing to 14 min.", "r²SCAN+rVV10 single point with band energies, 3 runs (cell with vacuum): from 2.0 min (84 atoms, 6 k-points, bands at 14 k-points) to 7.4 min (84 atoms, 6 k-points, bands at 17 k-points) on 16 vCPUs, summing to 13 min.", "r²SCAN+rVV10 single point with band energies, 2 runs (7 atoms, bands at 1 k-point): 9 s (32 k-points) and 10 s (75 k-points) on 4 vCPUs (Intel Xeon).", "HSE06 single point with band energies (7 atoms, 75 k-points, bands at 4 k-points): 24 s on 16 vCPUs (Intel Xeon).", "HSE06 single point, 3 runs (cell with vacuum): from 2.2 min (56 atoms, 2 k-points) to 7.0 min (56 atoms, 4 k-points) on 16 vCPUs, summing to 12 min.", "Together these used 24 vCPU-hours.", "These runs were for 9 cuts of its faces together."]}}